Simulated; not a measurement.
{"formula": "Pu2O2Cl5", "space_group": "Cmmm", "property": "magnetic ordering temperature, exchange couplings and magnons", "method": {"name": "r²SCAN linear response, with a classical Monte Carlo", "program": "The DFT code and UppASD 6.0.2", "known_error": "Our tests had too few crystals with such spins to give its error, but a weak ferromagnet's temperature can be over ten times too high."}, "notes": ["These values belong to the calculated collinear order, which may well not be the real one, and another order would have others.", "The spins are turned slightly, with all the electrons free to relax, and the energy is mapped on E = −Σ J e·e over pairs of unit vectors, so a positive J favours parallel spins.", "The response is on a k-mesh of 432 points, with 102 empty bands and a smearing of 0.1 eV.", "The response leaves out the U with which the crystal was relaxed.", "The Curie–Weiss temperature is much rougher than an ordering temperature, and can have the wrong sign where couplings compete.", "The remaining notes are on the crystal's structure and ground state.", "r²SCAN+U can choose the wrong magnetic order, or give one to a crystal that really has none."], "caution": "Some of these results are doubtful; see the notes after them.", "structure": {"cell": {"a": 8.363, "b": 14.096, "c": 4.092}, "sites": [["Pu", "4i", 0, 0.1937, 0], ["O", "4j", 0, 0.1937, 0.5], ["Cl", "2a", 0, 0, 0], ["Cl", "8p", 0.1866, 0.3555, 0]], "relaxed_in": "r²SCAN+U (U = 1 eV on Pu)", "starting_structure": "a calculated one, made by putting other elements into a structure from the Materials Project or the Crystallography Open Database and relaxing it with the learned potential PET-OMat"}, "values": {"curie_temperature_K": null}, "ground_state": {"method": "r²SCAN+U", "program": "dft", "energy_above_hull_meV_per_atom": 71, "magnetic_order": "ferromagnetic", "kind_of_order_is_decided_in_this_method": false}, "notes_on_the_results": {"notes": ["Because of the f moments of Pu, none of the figures below is given as a value.", "An oxide or a halide without a gap is often a false metal, whose couplings can be far from the real crystal's.", "In this calculation it is a metal. Its spins are Pu 3.51 μB, with what they induce around them. The moment on O (0.19 μB) counts as induced, and not as a spin. Spin–orbit coupling is left out, and the functional describes the f moments of Pu badly, so what follows may be far from the truth.", "The chief couplings in meV, each with the first atom's number of such neighbours: Pu–Pu +56.8 (2 at 4.09 Å), +3.0 (2 at 4.47 Å), −1.6 (2 at 8.19 Å), +0.1 (4 at 8.19 Å).", "All of one atom's couplings add up to: Pu +118 meV. The model fades them out between 7 and 14 Å, and each sum is of the faded ones, though the chief couplings are given whole.", "In the model this order is stable against every small turn, so no spiral, canting or other order lies lower.", "In a classical Monte Carlo (UppASD) it orders at 137 K, against 455 K in mean field. The Curie–Weiss temperature is +455 K.", "Magnons, by UppASD's linear spin-wave theory without anisotropy: their band is 138 meV wide, and the stiffness D of ħω = Dq² is 62 meV Å², the geometric mean of three principal values that run from 17 to 480. That is an exchange stiffness A of 0.72 pJ/m. The higher magnons would be broadened by the electrons' spin flips.", "The remaining notes are on the crystal's structure and ground state.", "The ground state's moments on plutonium are the spins alone, without the orbital moments that spin–orbit coupling brings. The real moments on plutonium, and their order, may be quite different, or they may vanish.", "The magnetic order is undecided, since the lowest states are too close to rank with confidence.", "An order of the f orbitals shifts atoms by up to 0.03 Å, which is averaged out in the structure that is given.", "The crystal comes out as a metal with its U, which suits insulators: a U favours moments, and an order of charges or orbitals that would open a gap can be missed."]}, "run_times": {"this_property": ["r²SCAN single point (9 atoms, 64 k-points, spin-polarised, light settings): 72 s on 4 vCPUs (Intel Xeon).", "r²SCAN single point with exchange couplings (9 atoms, 432 k-points, spin-polarised): 7.9 min on 16 vCPUs (AMD EPYC).", "UppASD, classical Heisenberg Monte Carlo temperature scan with the model's ground state and spin waves (2 spins and 90 couplings per cell, supercells of some thousands of spins): 21 s on 16 vCPUs (Intel Xeon).", "Together these used 2.3 vCPU-hours."]}}